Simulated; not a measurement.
{"formula": "Rb2Cd2PdCl8", "space_group": "C2/m", "property": "orbital make-up of the electronic states", "method": {"name": "r²SCAN+rVV10, with Löwdin's projections of the states", "program": "our DFT code", "known_error": "In our tests on 61 crystals, our DFT code and VASP agreed within 0.05 eV on a centre and 1 point on a share nine times in ten, but another choice of orbitals often changes a share by 10 to 60% of itself, and typically moves a centre by 0.1 eV, or by 0.3 for an early metal's d and 0.7 for a metal's p."}, "notes": ["Our DFT code projects the states on free atoms' orbitals, made orthogonal by Löwdin's method, and our own script averages over energy, so counts and shares are approximate.", "A shell's centre is the mean energy of the middle 80% of its filled states, over all its element's atoms, and its marks are the means around their 10% and 90% points. Its count includes its share of the bonds, so a formally empty shell has one too.", "In our tests against measurement (in arXiv:1505.05245 and arXiv:2007.11150), r²SCAN put the d states of Zn and Cd 1.6 to 3.2 eV too high.", "Energies are from the valence-band top, and states are counted down to −12 eV, or −17 for Rb 4p, Cd 4d and Cl 3p. A shell may have gaps between its marks, so its centre is a mean and needn't be a level. Weight in a distant band can pull a mark far out, and the centre too.", "The shares of the highest filled and the lowest empty state are means over any states that are degenerate with them. Those within 0.3 eV can differ, since a flatter band nearby can outweigh that state.", "The rest of the states lies in shells that aren't named, such as most elements' outer s, or in no orbital, as between the atoms. Most metals' empty p shells aren't projected on, so their neighbours' counts and shares take in part of that weight.", "These states are calculated without spin–orbit coupling, which would split Rb 4p.", "The remaining notes are on the crystal's structure and ground state.", "In our tests on compounds of Rh, Ir, Pd, Pt or Au with oxygen or a halogen, the gap in r²SCAN+rVV10 was typically 30 to 50% narrower than HSE06's, which may itself be too wide."], "values": {"filled_shells": {"Rb 4p": {"electrons_per_atom": 6.0, "centre_eV": -9.14, "lower_mark_eV": -9.2, "upper_mark_eV": -9.1}, "Cd 4d": {"electrons_per_atom": 10.0, "centre_eV": -7.35, "lower_mark_eV": -7.5, "upper_mark_eV": -7.0}, "Pd 4d": {"electrons_per_atom": 8.8, "centre_eV": -1.46, "lower_mark_eV": -4.4, "upper_mark_eV": -0.1}, "Cl 3p": {"electrons_per_atom": 5.6, "centre_eV": -2.19, "lower_mark_eV": -4.1, "upper_mark_eV": -0.9}}, "shares_within_0.3_eV_of_the_valence_band_top_percent": {"Pd 4d": 61, "Cl 3p": 35, "the rest": 4}, "shares_within_0.3_eV_of_the_conduction_band_bottom_percent": {"Cl 3p": 49, "Pd 4d": 45, "the rest": 6}, "shares_of_the_highest_filled_state_percent": {"Pd 4d": 59, "Cl 3p": 33, "Cd 4d": 1, "the rest": 7}, "shares_of_the_lowest_empty_state_percent": {"Cl 3p": 48, "Pd 4d": 45, "the rest": 6}}, "structure": {"cell": {"a": 11.702, "b": 6.562, "c": 9.146, "beta": 107.83}, "sites": [["Rb", "4i", 0.3869, 0, 0.174], ["Cd", "4i", 0.1299, 0, 0.4106], ["Pd", "2a", 0, 0, 0], ["Cl", "4i", 0.0948, 0, 0.6854], ["Cl", "4i", 0.3493, 0, 0.5082], ["Cl", "8j", 0.1247, 0.2405, 0.1522]], "relaxed_in": "r²SCAN+rVV10", "starting_structure": "a calculated one from the Open Quantum Materials Database"}, "ground_state": {"method": "r²SCAN+rVV10", "program": "our DFT code", "energy_above_hull_meV_per_atom": 35, "magnetic_order": "none"}, "notes_on_the_results": {"notes": ["The highest energy at which Rb 4p holds most of the states is −9.04 eV, and the next band begins 1.40 eV above that."]}, "run_times": {"this_property": ["Our DFT code, r²SCAN+rVV10 single point with density of states (13 atoms, 75 k-points, 700-point k-mesh for the density of states): 34 s on 16 vCPUs (Intel Xeon)."]}}